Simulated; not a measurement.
{"series": "Core levels of the products of the adsorption of EtSH on the metals, nitrides and oxides that meet in selective deposition", "what_changes": "the surface", "about": "These values are gathered from the members' own records, and the series may have further members that aren't given here. A pair of members is compared in the methods that have both. The methods disagree on it if two put it in opposite orders, each by more than any stated margin, and it's otherwise too close to tell if one is within that margin. Signs are counted likewise. A percentage is null where the mean size is within the margin. Agreement between methods doesn't show that they're right.", "quantities": [{"quantity": "S 2p3/2 binding energy from the Fermi level, in eV", "methods_and_checks": ["Plane-wave PAW DFT in VASP 6.6.1, as the difference of total energies with and without a core hole, corrected on a surface for the hole's periodic images. Each functional takes the same structure, which r²SCAN+rVV10 in our DFT code relaxed, mostly from a learned potential's proposal. Each element's binding energies are tied to one measured line, so the functionals' agreement on their size shows little, and it's their changes between members that test them. The runs have a frozen core, and on our test molecules r²SCAN's 2p shifts of Al, Si, P and S were on average 6 to 7% larger than all-electron PySCF's, by up to 0.6 eV, and some metals' were off by as large a share or more. A small shift whose initial- and final-state parts nearly cancel can be off by a larger one. A member with unlike atoms of an element gives the sort that its note names. Unless the quantity names an element, that atom can be of another element from one member to the next, as the one that binds comes first. Outside metals each face has its own zero, its vacuum level, so a change of binding energy between faces includes that of their potentials, and spectra wouldn't show it as it stands. Members can differ in their site and coverage, and their own records have the known errors."], "members": [{"member": "bare Co(0001)", "note": "2p3/2 of S in C2H5S, bonded to C, and to 3 Co of the surface; its sort is unchecked against measurements", "r²SCAN": 162.17, "RPBE": 162.25, "PBEsol": 162.32}, {"member": "Mo(110), with half a layer of O in threefold hollows (2×1)", "note": "2p3/2 of S in C2H5S, bonded to C, and to 3 Mo of the surface; its sort is unchecked against measurements", "r²SCAN": 162.22, "RPBE": 162.31, "PBEsol": 162.39}], "agreement": {"margin": 0.1, "all methods": {"on_each_member's_sign": {"agree": 2, "disagree": 0}, "on_each_pair's_order": {"agree": 0, "disagree": 0, "too_close_to_tell": 1}}, "RPBE against r²SCAN": {"on_each_member's_sign": {"agree": 2, "disagree": 0}, "on_each_pair's_order": {"agree": 0, "disagree": 0, "too_close_to_tell": 1}, "mean_difference": 0.085, "mean_absolute_difference_as_percent_of_the_mean_size": 0.1, "mean_absolute_difference_in_changes_between_members_as_percent_of_their_mean_size": null}, "PBEsol against r²SCAN": {"on_each_member's_sign": {"agree": 2, "disagree": 0}, "on_each_pair's_order": {"agree": 0, "disagree": 0, "too_close_to_tell": 1}, "mean_difference": 0.16, "mean_absolute_difference_as_percent_of_the_mean_size": 0.1, "mean_absolute_difference_in_changes_between_members_as_percent_of_their_mean_size": null}}}, {"quantity": "shift from free EtSH's S bonded to H and C, in eV", "methods_and_checks": ["Plane-wave PAW DFT in VASP 6.6.1, as the difference of total energies with and without a core hole, corrected on a surface for the hole's periodic images. Each functional takes the same structure, which r²SCAN+rVV10 in our DFT code relaxed, mostly from a learned potential's proposal. Each element's binding energies are tied to one measured line, so the functionals' agreement on their size shows little, and it's their changes between members that test them. The runs have a frozen core, and on our test molecules r²SCAN's 2p shifts of Al, Si, P and S were on average 6 to 7% larger than all-electron PySCF's, by up to 0.6 eV, and some metals' were off by as large a share or more. A small shift whose initial- and final-state parts nearly cancel can be off by a larger one. A member with unlike atoms of an element gives the sort that its note names. Unless the quantity names an element, that atom can be of another element from one member to the next, as the one that binds comes first. Outside metals each face has its own zero, its vacuum level, so a change of binding energy between faces includes that of their potentials, and spectra wouldn't show it as it stands. Members can differ in their site and coverage, and their own records have the known errors."], "members": [{"member": "bare Co(0001)", "note": "2p3/2 of S in C2H5S, bonded to C, and to 3 Co of the surface; counted from free EtSH's S bonded to H and C; its sort is unchecked against measurements", "r²SCAN": -1.99, "RPBE": -2.13, "PBEsol": -1.79}, {"member": "Mo(110), with half a layer of O in threefold hollows (2×1)", "note": "2p3/2 of S in C2H5S, bonded to C, and to 3 Mo of the surface; counted from free EtSH's S bonded to H and C; its sort is unchecked against measurements", "r²SCAN": -1.86, "RPBE": -1.95, "PBEsol": -1.67}], "agreement": {"margin": 0.1, "all methods": {"on_each_member's_sign": {"agree": 2, "disagree": 0}, "on_each_pair's_order": {"agree": 1, "disagree": 0}}, "RPBE against r²SCAN": {"on_each_member's_sign": {"agree": 2, "disagree": 0}, "on_each_pair's_order": {"agree": 1, "disagree": 0}, "mean_difference": -0.115, "mean_absolute_difference_as_percent_of_the_mean_size": 6.0, "mean_absolute_difference_in_changes_between_members_as_percent_of_their_mean_size": 38.5}, "PBEsol against r²SCAN": {"on_each_member's_sign": {"agree": 2, "disagree": 0}, "on_each_pair's_order": {"agree": 1, "disagree": 0}, "mean_difference": 0.195, "mean_absolute_difference_as_percent_of_the_mean_size": 10.1, "mean_absolute_difference_in_changes_between_members_as_percent_of_their_mean_size": 7.7}}}, {"quantity": "C 1s binding energy from the Fermi level, in eV", "methods_and_checks": ["Plane-wave PAW DFT in VASP 6.6.1, as the difference of total energies with and without a core hole, corrected on a surface for the hole's periodic images. Each functional takes the same structure, which r²SCAN+rVV10 in our DFT code relaxed, mostly from a learned potential's proposal. Each element's binding energies are tied to one measured line, so the functionals' agreement on their size shows little, and it's their changes between members that test them. The runs have a frozen core, and on our test molecules r²SCAN's 2p shifts of Al, Si, P and S were on average 6 to 7% larger than all-electron PySCF's, by up to 0.6 eV, and some metals' were off by as large a share or more. A small shift whose initial- and final-state parts nearly cancel can be off by a larger one. A member with unlike atoms of an element gives the sort that its note names. Unless the quantity names an element, that atom can be of another element from one member to the next, as the one that binds comes first. Outside metals each face has its own zero, its vacuum level, so a change of binding energy between faces includes that of their potentials, and spectra wouldn't show it as it stands. Members can differ in their site and coverage, and their own records have the known errors."], "members": [{"member": "bare Co(0001)", "note": "1s of C in C2H5S, bonded to 2 H, C and S; its sort is unchecked against measurements", "r²SCAN": 284.9, "RPBE": 284.84, "PBEsol": 284.85}, {"member": "Mo(110), with half a layer of O in threefold hollows (2×1)", "note": "1s of C in C2H5S, bonded to 2 H, C and S; its sort is unchecked against measurements", "r²SCAN": 284.63, "RPBE": 284.64, "PBEsol": 284.66}], "agreement": {"margin": 0.1, "all methods": {"on_each_member's_sign": {"agree": 2, "disagree": 0}, "on_each_pair's_order": {"agree": 1, "disagree": 0}}, "RPBE against r²SCAN": {"on_each_member's_sign": {"agree": 2, "disagree": 0}, "on_each_pair's_order": {"agree": 1, "disagree": 0}, "mean_difference": -0.025, "mean_absolute_difference_as_percent_of_the_mean_size": 0.0, "mean_absolute_difference_in_changes_between_members_as_percent_of_their_mean_size": 25.9}, "PBEsol against r²SCAN": {"on_each_member's_sign": {"agree": 2, "disagree": 0}, "on_each_pair's_order": {"agree": 1, "disagree": 0}, "mean_difference": -0.01, "mean_absolute_difference_as_percent_of_the_mean_size": 0.0, "mean_absolute_difference_in_changes_between_members_as_percent_of_their_mean_size": 29.6}}}, {"quantity": "shift from free EtSH's C bonded to 2 H, C and S, in eV", "methods_and_checks": ["Plane-wave PAW DFT in VASP 6.6.1, as the difference of total energies with and without a core hole, corrected on a surface for the hole's periodic images. Each functional takes the same structure, which r²SCAN+rVV10 in our DFT code relaxed, mostly from a learned potential's proposal. Each element's binding energies are tied to one measured line, so the functionals' agreement on their size shows little, and it's their changes between members that test them. The runs have a frozen core, and on our test molecules r²SCAN's 2p shifts of Al, Si, P and S were on average 6 to 7% larger than all-electron PySCF's, by up to 0.6 eV, and some metals' were off by as large a share or more. A small shift whose initial- and final-state parts nearly cancel can be off by a larger one. A member with unlike atoms of an element gives the sort that its note names. Unless the quantity names an element, that atom can be of another element from one member to the next, as the one that binds comes first. Outside metals each face has its own zero, its vacuum level, so a change of binding energy between faces includes that of their potentials, and spectra wouldn't show it as it stands. Members can differ in their site and coverage, and their own records have the known errors."], "members": [{"member": "bare Co(0001)", "note": "1s of C in C2H5S, bonded to 2 H, C and S; counted from free EtSH's C bonded to 2 H, C and S; its sort is unchecked against measurements", "r²SCAN": -1.63, "RPBE": -1.85, "PBEsol": -1.62}, {"member": "Mo(110), with half a layer of O in threefold hollows (2×1)", "note": "1s of C in C2H5S, bonded to 2 H, C and S; counted from free EtSH's C bonded to 2 H, C and S; its sort is unchecked against measurements", "r²SCAN": -1.81, "RPBE": -1.93, "PBEsol": -1.77}], "agreement": {"margin": 0.1, "all methods": {"on_each_member's_sign": {"agree": 2, "disagree": 0}, "on_each_pair's_order": {"agree": 0, "disagree": 0, "too_close_to_tell": 1}}, "RPBE against r²SCAN": {"on_each_member's_sign": {"agree": 2, "disagree": 0}, "on_each_pair's_order": {"agree": 0, "disagree": 0, "too_close_to_tell": 1}, "mean_difference": -0.17, "mean_absolute_difference_as_percent_of_the_mean_size": 9.9, "mean_absolute_difference_in_changes_between_members_as_percent_of_their_mean_size": 55.6}, "PBEsol against r²SCAN": {"on_each_member's_sign": {"agree": 2, "disagree": 0}, "on_each_pair's_order": {"agree": 1, "disagree": 0}, "mean_difference": 0.025, "mean_absolute_difference_as_percent_of_the_mean_size": 1.5, "mean_absolute_difference_in_changes_between_members_as_percent_of_their_mean_size": 16.7}}}, {"quantity": "shift from free EtSH's C bonded to 3 H and C, in eV", "methods_and_checks": ["Plane-wave PAW DFT in VASP 6.6.1, as the difference of total energies with and without a core hole, corrected on a surface for the hole's periodic images. Each functional takes the same structure, which r²SCAN+rVV10 in our DFT code relaxed, mostly from a learned potential's proposal. Each element's binding energies are tied to one measured line, so the functionals' agreement on their size shows little, and it's their changes between members that test them. The runs have a frozen core, and on our test molecules r²SCAN's 2p shifts of Al, Si, P and S were on average 6 to 7% larger than all-electron PySCF's, by up to 0.6 eV, and some metals' were off by as large a share or more. A small shift whose initial- and final-state parts nearly cancel can be off by a larger one. A member with unlike atoms of an element gives the sort that its note names. Unless the quantity names an element, that atom can be of another element from one member to the next, as the one that binds comes first. Outside metals each face has its own zero, its vacuum level, so a change of binding energy between faces includes that of their potentials, and spectra wouldn't show it as it stands. Members can differ in their site and coverage, and their own records have the known errors."], "members": [{"member": "bare Co(0001)", "note": "1s of C in C2H5S, bonded to 3 H and C; counted from free EtSH's C bonded to 3 H and C; its own record has a doubt; its sort is unchecked against measurements. With a hole in every cell the work function is under 2 eV, so the species probably draws too many electrons.", "r²SCAN": -1.07, "RPBE": -1.22, "PBEsol": -1.05}, {"member": "Mo(110), with half a layer of O in threefold hollows (2×1)", "note": "1s of C in C2H5S, bonded to 3 H and C; counted from free EtSH's C bonded to 3 H and C; its own record has a doubt; its sort is unchecked against measurements. With a hole in every cell the work function is under 2 eV, so the species probably draws too many electrons.", "r²SCAN": -0.85, "RPBE": -0.91, "PBEsol": -0.84}], "agreement": {"margin": 0.1, "all methods": {"on_each_member's_sign": {"agree": 2, "disagree": 0}, "on_each_pair's_order": {"agree": 1, "disagree": 0}}, "RPBE against r²SCAN": {"on_each_member's_sign": {"agree": 2, "disagree": 0}, "on_each_pair's_order": {"agree": 1, "disagree": 0}, "mean_difference": -0.105, "mean_absolute_difference_as_percent_of_the_mean_size": 10.9, "mean_absolute_difference_in_changes_between_members_as_percent_of_their_mean_size": 40.9}, "PBEsol against r²SCAN": {"on_each_member's_sign": {"agree": 2, "disagree": 0}, "on_each_pair's_order": {"agree": 1, "disagree": 0}, "mean_difference": 0.015, "mean_absolute_difference_as_percent_of_the_mean_size": 1.6, "mean_absolute_difference_in_changes_between_members_as_percent_of_their_mean_size": 4.5}}}, {"quantity": "shift from the substrate's own line, of a surface atom that the species has changed, in eV", "methods_and_checks": ["Plane-wave PAW DFT in VASP 6.6.1, as the difference of total energies with and without a core hole, corrected on a surface for the hole's periodic images. Each functional takes the same structure, which r²SCAN+rVV10 in our DFT code relaxed, mostly from a learned potential's proposal. Each element's binding energies are tied to one measured line, so the functionals' agreement on their size shows little, and it's their changes between members that test them. The runs have a frozen core, and on our test molecules r²SCAN's 2p shifts of Al, Si, P and S were on average 6 to 7% larger than all-electron PySCF's, by up to 0.6 eV, and some metals' were off by as large a share or more. A small shift whose initial- and final-state parts nearly cancel can be off by a larger one. A member with unlike atoms of an element gives the sort that its note names. Unless the quantity names an element, that atom can be of another element from one member to the next, as the one that binds comes first. Outside metals each face has its own zero, its vacuum level, so a change of binding energy between faces includes that of their potentials, and spectra wouldn't show it as it stands. Members can differ in their site and coverage, and their own records have the known errors."], "members": [{"member": "bare Co(0001)", "note": "2p3/2 of surface Co bonded to 9 Co, and to S of the species; its own record has a doubt; its sort is unchecked against measurements", "r²SCAN": -0.09, "RPBE": -0.11, "PBEsol": -0.12}, {"member": "Mo(110), with half a layer of O in threefold hollows (2×1)", "note": "3d5/2 of surface Mo bonded to O and 10 Mo, and to S of the species; its sort is unchecked against measurements", "r²SCAN": 0.21, "RPBE": 0.17, "PBEsol": 0.16}], "agreement": {"margin": 0.1, "all methods": {"on_each_member's_sign": {"agree": 1, "disagree": 0, "too_close_to_tell": 1}, "on_each_pair's_order": {"agree": 1, "disagree": 0}}, "RPBE against r²SCAN": {"on_each_member's_sign": {"agree": 1, "disagree": 0, "too_close_to_tell": 1}, "on_each_pair's_order": {"agree": 1, "disagree": 0}, "mean_difference": -0.03, "mean_absolute_difference_as_percent_of_the_mean_size": 20.0, "mean_absolute_difference_in_changes_between_members_as_percent_of_their_mean_size": 6.7}, "PBEsol against r²SCAN": {"on_each_member's_sign": {"agree": 1, "disagree": 0, "too_close_to_tell": 1}, "on_each_pair's_order": {"agree": 1, "disagree": 0}, "mean_difference": -0.04, "mean_absolute_difference_as_percent_of_the_mean_size": 26.7, "mean_absolute_difference_in_changes_between_members_as_percent_of_their_mean_size": 6.7}}}]}